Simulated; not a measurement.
{"formula": "Th2IrBr2", "space_group": "R-3m", "property": "Mössbauer parameters", "of": {"nucleus": "193Ir"}, "method": {"name": "r²SCAN+rVV10", "program": "dft", "known_error": "These runs use's own PAW data, which differ from the ground state's."}, "notes": ["Spin–orbit coupling is left out, which can move the gradients at and beside Th and Ir. In our tests it moved some heavy elements' by next to nothing, and Bi's in Bi₂Se₃ by over half."], "values": {"sites": {"Ir": {"isomer_shift_mm_per_s": 4.05, "quadrupole_splitting_mm_per_s": -2.93, "Vzz_1e21_V_per_m2": -19.0, "asymmetry": 0, "Vzz_axis": "along c"}}}, "structure": {"cell": {"a": 4.127, "c": 30.873}, "sites": [["Th", "6c", 0, 0, 0.384], ["Ir", "3a", 0, 0, 0], ["Br", "6c", 0, 0, 0.2159]], "relaxed_in": "r²SCAN+rVV10", "starting_structure": "a calculated one from the Alexandria database"}, "ground_state": {"method": "r²SCAN+rVV10", "program": "dft", "energy_above_hull_meV_per_atom": 0, "magnetic_order": "none"}, "notes_on_the_results": {"notes": ["The parameters are for atoms at rest. Velocities are for the γ ray of 73 keV. The splitting has the sign of eQVzz, for the ground level's tabulated quadrupole moment Q of +751 mb (Stone, IAEA, INDC(NDS)-0833, 2021).", "By Löwdin's projections in the DFT code, Ir's d orbitals hold 7.94 electrons, and dxy + dx²−y² − (dxz + dyz)/2 − dz² is −0.02, with z along the axis of Vzz. These counts move charge from anions to cations, so they compare only between sites with like neighbours, and to about 0.03 electron. A positive imbalance makes Vzz more positive, but uneven p orbitals, which aren't counted, often outweigh it.", "The isomer shift is against Ir metal, from the density at the nucleus by a straight line that is fitted to the measured shifts of 7 sites. So few sites make the known error itself unsure, and five of them are complex ions, which we calculated in salts of our own choice."]}, "run_times": {"this_property": ["r²SCAN+rVV10 single point with electric field gradients (5 atoms, 3,267 k-points): 1.7 min on 4 vCPUs (Intel Xeon).", "r²SCAN+rVV10 single point with electric field gradients on a coarser k-mesh as a check (5 atoms, 1,600 k-points): 22 s on 4 vCPUs (Intel Xeon).", "r²SCAN+rVV10 single point (5 atoms, 722 k-points, spin-polarised): 33 s on 16 vCPUs (Intel Xeon).", "Together these used 17 vCPU-minutes."]}}